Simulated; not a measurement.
{"material": "Au(111) on B-ended ReB₂(0001) (rhenium diboride structure)", "family": "metal films on borides", "design": {"metal": "Au(111)", "substrate": "ReB2(0001):B"}, "interface": "Au(111) on B-ended ReB₂(0001) (rhenium diboride structure)", "metal_structure": "fcc", "model": "A clean film on a clean face, at 0 K. It is strained to a common cell with at least six of its atoms to a layer, and never to a smaller one or a multiple of that, even where the two lattices match, so it usually meets the face at many different sites. The work of adhesion is the work to part them, or twice the metal's surface energy if that is less. The contact angle follows from it by the Young–Dupré equation.", "method": "r²SCAN+rVV10 with PAW at 450 eV, in the DFT code. The learned potential PET-MAD searched for the face's reconstruction and the film's placing, and DFT relaxed the lowest that it found, with the ceramic's lower half held and the film's outer layers rigid. There is no dipole correction. Each material's crystal and surface energy, and an insulator's band edges, were calculated once beforehand, and aren't among this design's timed runs.", "check_against_measurements": {"summary": "The work of adhesion was compared with published wetting, mostly read at second hand (Samsonov 1973, Passerone 2006 and 2007, and others). Nearly all is of liquid drops, whose works were divided by 0.78, the median ratio of the liquids' measured tensions to the calculated surface energies. On 18 pairs, changes were 1.21 J/m² off, against 1.36 for predicting none. All 18 were calculated to wet fully, though 13 were measured at over 90°, perhaps on oxidised faces. Each value is then twice the metal's surface energy, whatever the substrate. With one disputed pair, Cu on TiB₂, the method is no better than predicting no change. The height is unchecked. Those pairs are all on TiB₂, ZrB₂ and HfB₂, so the other borides are unchecked, as are films of Sb, Bi and compounds.", "properties": {"work of adhesion": {"bar": "missed, with an error in a change of 1.21 J/m² where at most 0.45 was allowed, and 55% of signs right where 80% were needed", "least_change_taken_as_resolved": "1.3 J/m²"}}}, "warnings": ["This face's ending names its highest atoms, or an ionic crystal's highest cation, which needn't make up its whole outer plane."], "caution": "Some of these results are doubtful; see the notes after them.", "work_of_adhesion_J_per_m2": 1.58, "work_to_part_J_per_m2": 1.58, "work_to_part_before_sides_relax_J_per_m2": 1.8, "work_to_part_by_PET_MAD_J_per_m2": 0.87, "given_back_as_sides_relax_J_per_m2": {"film": 0.19, "ceramic": 0.02}, "contact_angle_degrees": 73, "metal_surface_energy_J_per_m2": 1.22, "ceramic_surface_energy_mean_of_both_faces_J_per_m2": 4.27, "first_layer_above_highest_ceramic_atom_angstrom": 2.24, "first_layer_to_nearest_ceramic_atom": {"Au–Re": {"least_angstrom": 4.25, "mean_angstrom": 4.3, "film_atoms": 7, "film_atoms_near_the_least": 7, "near_means_within_angstrom": 0.35}, "Au–B": {"least_angstrom": 2.26, "mean_angstrom": 2.28, "film_atoms": 7, "film_atoms_near_the_least": 7, "near_means_within_angstrom": 0.35}}, "in_the_top_angstrom_of_a_cell_of_the_bare_face": "2 B", "area_angstrom2": 50.9, "film_principal_strains": [-0.0007, -0.0007], "angle_as_laid_between_film_shortest_in_plane_bond_and_face_shortest_repeat_degrees": 21.8, "k_mesh": [4, 4, 1], "crystals": ["ReB₂ is indexed in P63/mmc, with a = 2.897 Å, c = 7.457 Å, as DFT relaxed it. It started from the Crystallography Open Database's entry 2310090, which PET-MAD relaxed first."], "registry": "Every atom of the first layer ends atop one B of the ceramic, within 0.05 Å sideways.", "structure_relaxed_by_PET_MAD": {"cell_angstrom": [[1.449, -7.527, 0.0], [7.243, -2.509, 0.0], [0.0, 0.0, 33.237]], "elements": ["Re", "Re", "Re", "Re", "Re", "Re", "Re", "B", "B", "B", "B", "B", "B", "B", "B", "B", "B", "B", "B", "B", "B", "Re", "Re", "Re", "Re", "Re", "Re", "Re", "B", "B", "B", "B", "B", "B", "B", "B", "B", "B", "B", "B", "B", "B", "Re", "Re", "Re", "Re", "Re", "Re", "Re", "B", "B", "B", "B", "B", "B", "B", "B", "B", "B", "B", "B", "B", "B", "Re", "Re", "Re", "Re", "Re", "Re", "Re", "B", "B", "B", "B", "B", "B", "B", "B", "B", "B", "B", "B", "B", "B", "Au", "Au", "Au", "Au", "Au", "Au", "Au", "Au", "Au", "Au", "Au", "Au", "Au", "Au", "Au", "Au", "Au", "Au", "Au", "Au", "Au", "Au", "Au", "Au", "Au", "Au", "Au", "Au"], "positions_angstrom": [[5.794, -6.691, 5.5], [2.897, -6.691, 5.5], [4.346, -4.182, 5.5], [1.448, -4.182, 5.5], [2.897, -1.673, 5.5], [7.243, -4.182, 5.5], [7.243, -9.2, 5.5], [4.346, -5.854, 6.897], [1.449, -5.854, 6.897], [2.897, -3.345, 6.897], [7.243, -5.854, 6.897], [1.449, -0.836, 6.897], [5.794, -3.345, 6.897], [5.794, -8.364, 6.897], [5.794, -6.691, 7.626], [2.897, -6.691, 7.626], [4.346, -4.182, 7.626], [1.448, -4.182, 7.626], [2.897, -1.673, 7.626], [7.243, -4.182, 7.626], [7.243, -9.2, 7.626], [4.346, -5.854, 9.138], [1.449, -5.854, 9.138], [2.897, -3.345, 9.138], [7.243, -5.854, 9.138], [1.449, -0.836, 9.138], [5.794, -3.345, 9.138], [5.794, -8.364, 9.138], [5.794, -6.691, 10.646], [2.897, -6.691, 10.646], [4.346, -4.182, 10.646], [1.449, -4.182, 10.646], [2.897, -1.673, 10.646], [7.243, -4.182, 10.646], [7.243, -9.2, 10.646], [4.346, -5.854, 11.371], [1.449, -5.854, 11.371], [2.897, -3.345, 11.371], [7.243, -5.854, 11.371], [1.449, -0.836, 11.371], [5.794, -3.345, 11.371], [5.794, -8.364, 11.371], [5.795, -6.692, 12.889], [2.898, -6.692, 12.889], [4.348, -4.183, 12.889], [1.45, -4.183, 12.888], [2.898, -1.673, 12.889], [7.244, -4.182, 12.89], [7.244, -9.201, 12.89], [4.345, -5.856, 14.391], [1.448, -5.857, 14.388], [2.897, -3.348, 14.388], [7.243, -5.856, 14.388], [1.448, -0.839, 14.391], [5.794, -3.348, 14.395], [5.795, -8.366, 14.391], [5.796, -6.692, 15.087], [2.895, -6.693, 15.086], [4.344, -4.183, 15.085], [1.449, -4.185, 15.087], [2.898, -1.678, 15.086], [7.243, -4.186, 15.085], [7.245, -9.201, 15.086], [4.342, -5.854, 16.615], [1.452, -5.85, 16.61], [2.891, -3.35, 16.608], [7.248, -5.862, 16.609], [1.447, -0.844, 16.615], [5.794, -3.348, 16.626], [5.8, -8.366, 16.615], [4.347, -7.532, 18.282], [1.446, -7.527, 18.276], [2.894, -5.029, 18.283], [7.24, -7.526, 18.284], [1.457, -2.514, 18.282], [5.801, -5.025, 18.272], [4.343, -2.52, 18.274], [2.896, -6.696, 18.197], [7.233, -9.203, 18.213], [1.45, -4.186, 18.217], [5.797, -6.695, 18.19], [7.252, -4.179, 18.208], [4.352, -4.197, 18.212], [2.9, -1.679, 18.194], [8.851, -10.745, 20.459], [10.782, -12.754, 20.507], [13.835, -14.856, 20.462], [15.797, -16.945, 20.516], [11.133, -15.53, 20.507], [11.603, -10.06, 20.577], [13.577, -12.093, 20.464], [8.291, -9.592, 22.924], [10.548, -11.381, 22.974], [12.843, -13.214, 22.91], [15.152, -14.995, 22.913], [10.166, -14.27, 22.935], [12.47, -16.049, 22.974], [13.26, -10.365, 22.971], [7.685, -8.067, 25.369], [9.961, -9.859, 25.369], [12.238, -11.652, 25.369], [14.514, -13.444, 25.369], [9.547, -12.727, 25.369], [11.824, -14.519, 25.369], [14.1, -16.311, 25.369], [8.926, -11.174, 27.737], [11.203, -12.966, 27.737], [13.479, -14.758, 27.737], [15.756, -16.55, 27.737], [10.789, -15.833, 27.737], [11.617, -10.098, 27.737], [13.893, -11.89, 27.737]]}, "structure_relaxed_by_DFT": {"cell_angstrom": [[1.449, -7.527, 0.0], [7.243, -2.509, 0.0], [0.0, 0.0, 33.237]], "elements": ["Re", "Re", "Re", "Re", "Re", "Re", "Re", "B", "B", "B", "B", "B", "B", "B", "B", "B", "B", "B", "B", "B", "B", "Re", "Re", "Re", "Re", "Re", "Re", "Re", "B", "B", "B", "B", "B", "B", "B", "B", "B", "B", "B", "B", "B", "B", "Re", "Re", "Re", "Re", "Re", "Re", "Re", "B", "B", "B", "B", "B", "B", "B", "B", "B", "B", "B", "B", "B", "B", "Re", "Re", "Re", "Re", "Re", "Re", "Re", "B", "B", "B", "B", "B", "B", "B", "B", "B", "B", "B", "B", "B", "B", "Au", "Au", "Au", "Au", "Au", "Au", "Au", "Au", "Au", "Au", "Au", "Au", "Au", "Au", "Au", "Au", "Au", "Au", "Au", "Au", "Au", "Au", "Au", "Au", "Au", "Au", "Au", "Au"], "positions_angstrom": [[5.794, -6.691, 5.5], [2.897, -6.691, 5.5], [4.346, -4.182, 5.5], [1.448, -4.182, 5.5], [2.897, -1.673, 5.5], [7.243, -4.182, 5.5], [7.243, -9.2, 5.5], [4.346, -5.854, 6.897], [1.449, -5.854, 6.897], [2.897, -3.345, 6.897], [7.243, -5.854, 6.897], [1.449, -0.836, 6.897], [5.794, -3.345, 6.897], [5.794, -8.364, 6.897], [5.794, -6.691, 7.626], [2.897, -6.691, 7.626], [4.346, -4.182, 7.626], [1.448, -4.182, 7.626], [2.897, -1.673, 7.626], [7.243, -4.182, 7.626], [7.243, -9.2, 7.626], [4.346, -5.854, 9.138], [1.449, -5.854, 9.138], [2.897, -3.345, 9.138], [7.243, -5.854, 9.138], [1.449, -0.836, 9.138], [5.794, -3.345, 9.138], [5.794, -8.364, 9.138], [5.794, -6.691, 10.646], [2.897, -6.691, 10.646], [4.346, -4.182, 10.646], [1.449, -4.182, 10.646], [2.897, -1.673, 10.646], [7.243, -4.182, 10.646], [7.243, -9.2, 10.646], [4.346, -5.854, 11.371], [1.449, -5.854, 11.371], [2.897, -3.345, 11.371], [7.243, -5.854, 11.371], [1.449, -0.836, 11.371], [5.794, -3.345, 11.371], [5.794, -8.364, 11.371], [5.793, -6.691, 12.867], [2.897, -6.691, 12.867], [4.345, -4.182, 12.867], [1.448, -4.182, 12.866], [2.897, -1.672, 12.867], [7.242, -4.182, 12.867], [7.242, -9.2, 12.867], [4.344, -5.855, 14.379], [1.448, -5.854, 14.38], [2.896, -3.346, 14.38], [7.242, -5.855, 14.38], [1.448, -0.837, 14.38], [5.794, -3.345, 14.379], [5.794, -8.363, 14.38], [5.792, -6.69, 15.068], [2.895, -6.692, 15.068], [4.343, -4.183, 15.069], [1.447, -4.182, 15.066], [2.897, -1.673, 15.068], [7.244, -4.182, 15.069], [7.241, -9.198, 15.069], [4.344, -5.856, 16.585], [1.451, -5.851, 16.585], [2.892, -3.345, 16.584], [7.244, -5.859, 16.584], [1.45, -0.836, 16.585], [5.793, -3.346, 16.582], [5.792, -8.362, 16.585], [4.346, -7.528, 18.318], [1.448, -7.526, 18.252], [2.899, -5.017, 18.289], [7.242, -7.53, 18.285], [1.446, -2.508, 18.287], [5.796, -5.02, 18.255], [4.344, -2.512, 18.257], [2.9, -6.69, 18.165], [7.239, -9.2, 18.162], [1.448, -4.182, 18.181], [5.792, -6.694, 18.164], [7.244, -4.18, 18.163], [4.346, -4.185, 18.161], [2.895, -1.67, 18.164], [8.715, -10.077, 20.514], [10.165, -12.56, 20.575], [14.455, -15.054, 20.521], [15.941, -17.548, 20.574], [11.587, -15.073, 20.578], [11.595, -10.047, 20.648], [13.074, -12.518, 20.521], [8.284, -9.582, 23.109], [10.557, -11.372, 23.044], [12.838, -13.205, 23.1], [15.15, -14.974, 23.105], [10.155, -14.259, 22.968], [12.459, -16.042, 23.041], [13.256, -10.343, 23.038], [7.702, -8.024, 25.427], [9.979, -9.816, 25.427], [12.255, -11.608, 25.427], [14.532, -13.4, 25.427], [9.565, -12.684, 25.427], [11.841, -14.476, 25.427], [14.118, -16.268, 25.427], [8.944, -11.13, 27.795], [11.22, -12.923, 27.795], [13.497, -14.715, 27.795], [15.773, -16.507, 27.795], [10.806, -15.79, 27.795], [11.634, -10.055, 27.795], [13.911, -11.847, 27.795]]}, "notes_on_the_results": {"warnings": ["The first layer's atoms have moved sideways against one another by 1.0 Å in rms, so that layer has turned or rearranged under the rest of the film, and the results are for that structure. In PET-MAD this placing takes 0.87 J/m² to part, against a median of 0.86 for all 16.", "Relaxed from where they part, the two sides would give 1.75 J/m². The work to part is less, since a side lies lower when it's relaxed as it was first made."]}, "run_times": ["search of a film's placings with PET-MAD (112 atoms): 66 s on 16 vCPUs (AMD EPYC).", "r²SCAN+rVV10 relaxation of a slab, 5 runs (28 to 112 atoms): 60 to 860 s each on 16 vCPUs (AMD EPYC)."]}